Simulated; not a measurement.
{"formula": "Ba3Dy2P4S16", "space_group": "Pbcn", "property": "the gap in a hybrid whose exact exchange follows the crystal's screening at every distance", "method": {"name": "a range-separated dielectric-dependent hybrid, starting from the crystal as relaxed in r²SCAN", "program": "dft", "run_in": "DD-RSH-CAM", "in_general": "DD-RSH-CAM (Chen et al., 2018, Phys. Rev. Materials 2, 073803) has full exact exchange at short range, and at long range a share 1/ε∞, by r²SCAN. Elements beyond Ni bring spin–orbit coupling, except beside some lanthanides. Zero-point motion is omitted. On 37 semiconductors without O or Cu, at measured cells, its mean error was 0.16 eV, and plain HSE06's 0.22. Many oxides' gaps are 0.5 to 1 eV too wide. The DFT code gives the permittivity, the screening and the levels. Our own scripts fit the range, and find the band edges, taking levels between the k-mesh's points from a like hybrid of shorter range.", "caveats": ["Our PAW files hold the 4f electrons of Dy in the core, as those of a trivalent ion, so its 4f moments and levels are left out unless a method treats that shell by name."]}, "notes": ["The DFT code calculated the crystal as relaxed in r²SCAN, with no atom moved, and made its orbitals self-consistent in the dielectric-dependent hybrid DD-RSH-CAM. Here its share of exact exchange falls from 100% at short range to 21.1% at long range, and the rest is PBE's. The share is half way down when two electrons are 0.38 Å apart.", "The 4f electrons of Dy are held in the core, so this is the gap between the other bands, and any 4f level inside it is missed. The hybrid's stated error wasn't measured on such crystals.", "The DFT code can't include spin–orbit coupling with that core."], "values": {"band_gap_by_DD-RSH-CAM_in_eV": 4.12, "excess_of_the_least_direct_gap_over_the_band_gap_by_DD-RSH-CAM_in_eV": 0.02, "electronic_permittivity_by_r²SCAN": 4.73, "inverse_range_of_the_screening_in_Å⁻¹": 1.25}, "structure": {"cell": {"a": 19.276, "b": 10.348, "c": 12.7}, "sites": [["Ba", "4c", 0, 0.117, 0.25], ["Ba", "8d", 0.2271, 0.2106, 0.6083], ["Dy", "8d", 0.0733, 0.372, 0.8875], ["P", "8d", 0.1025, 0.4954, 0.1399], ["P", "8d", 0.131, 0.0632, 0.9515], ["S", "8d", 0.0166, 0.388, 0.0992], ["S", "8d", 0.0322, 0.1201, 0.9149], ["S", "8d", 0.0685, 0.3206, 0.6696], ["S", "8d", 0.1469, 0.07, 0.1121], ["S", "8d", 0.15, 0.1145, 0.3941], ["S", "8d", 0.1517, 0.4341, 0.2694], ["S", "8d", 0.1673, 0.4949, 0.5144], ["S", "8d", 0.1915, 0.2087, 0.8861]], "relaxed_in": "r²SCAN", "starting_structure": "a measured one from the Crystallography Open Database"}, "notes_on_the_results": {"notes": ["The share at long range is the inverse of the electronic permittivity, which by perturbation theory in r²SCAN is 4.73, the mean of the principal values 4.59, 4.74 and 4.88.", "The inverse range, μ = 1.25 Å⁻¹, is fitted to the screening, as calculated at 5778 wavevectors in the random-phase approximation on r²SCAN's bands.", "Band gap in DD-RSH-CAM, without spin–orbit coupling: 4.12 eV, indirect, from Γ to a point near k = (0.03, 0.27, 0.27). At their nearest, the two edges' k-points lie 0.21 Å⁻¹ apart. The least direct gap is 4.14 eV, at a point near k = (0, 0, 0.17). Here k is in the reciprocal axes of the conventional cell."]}, "run_times": {"this_calculation": ["r²SCAN DFPT permittivity and Born charges with their ground state (100 atoms, 8 k-points, 48-point k-mesh for the field's response in a reduced basis): 40 min on 32 vCPUs (AMD EPYC).", "RPA@r²SCAN dielectric matrix at one q-point with its ground state (100 atoms, 1 k-point, 10,567 empty bands, 100 eV screening cutoff): 48 min on 32 vCPUs (Intel Xeon).", "DD-RSH-CAM single point (100 atoms, 2 k-points): 16 min on 32 vCPUs (AMD EPYC).", "DD-RSH-CAM's screened stand-in single point with band energies (100 atoms, 2 k-points, bands at 2 k-points): 2.2 h on 32 vCPUs (Intel Xeon).", "Together these used 124 vCPU-hours."]}}